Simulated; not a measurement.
{"formula": "CsHgIrF6", "space_group": "P312", "property": "Mössbauer parameters", "of": {"nucleus": "193Ir"}, "method": {"name": "r²SCAN", "program": "dft", "known_error": "These runs use's own PAW data, which differ from the ground state's."}, "notes": ["Spin–orbit coupling is left out, which can move the gradients at and beside Hg and Ir. In our tests it moved some heavy elements' by next to nothing, and Bi's in Bi₂Se₃ by over half.", "The remaining notes are on the crystal's structure and ground state.", "In our tests on compounds of Rh, Ir, Pd, Pt or Au with oxygen or a halogen, the gap in r²SCAN was typically 30 to 50% narrower than HSE06's, which may itself be too wide.", "With spin–orbit coupling a gap in r²SCAN is usually too narrow, so it needn't be nearer the real one than the gap without."], "values": {"sites": {"Ir": {"isomer_shift_mm_per_s": -2.75, "quadrupole_splitting_mm_per_s": -0.7, "Vzz_1e21_V_per_m2": -4.56, "asymmetry": 0, "Vzz_axis": "along c"}}}, "structure": {"cell": {"a": 5.979, "c": 6.121}, "sites": [["Cs", "1a", 0, 0, 0], ["Hg", "1d", "1/3", "2/3", 0.5], ["Ir", "1f", "2/3", "1/3", 0.5], ["F", "6l", 0.3884, 0.0452, 0.6718]], "relaxed_in": "r²SCAN", "starting_structure": "a calculated one from the Alexandria database"}, "ground_state": {"method": "r²SCAN", "program": "dft", "energy_above_hull_meV_per_atom": 55, "magnetic_order": "none"}, "notes_on_the_results": {"notes": ["The parameters are for atoms at rest. Velocities are for the γ ray of 73 keV. The splitting has the sign of eQVzz, for the ground level's tabulated quadrupole moment Q of +751 mb (Stone, IAEA, INDC(NDS)-0833, 2021).", "By Löwdin's projections in the DFT code, Ir's d orbitals hold 7.06 electrons, and dxy + dx²−y² − (dxz + dyz)/2 − dz² is −0.20, with z along the axis of Vzz. These counts move charge from anions to cations, so they compare only between sites with like neighbours, and to about 0.03 electron. A positive imbalance makes Vzz more positive, but uneven p orbitals, which aren't counted, often outweigh it.", "The isomer shift is against Ir metal, from the density at the nucleus by a straight line that is fitted to the measured shifts of 7 sites. So few sites make the known error itself unsure, and five of them are complex ions, which we calculated in salts of our own choice."]}, "run_times": {"this_property": ["r²SCAN single point with electric field gradients (9 atoms, 294 k-points): 42 s on 4 vCPUs (Intel Xeon).", "r²SCAN single point (9 atoms, 294 k-points): 23 s on 4 vCPUs (Intel Xeon).", "Together these used 4.3 vCPU-minutes."]}}